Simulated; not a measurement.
{"material": "A free film of monoclinic (P2₁/c) HfO2 with (100) faces, 6 layers of cations thick, at -1.5% biaxial strain, bare", "series": ["A free film of monoclinic (P2₁/c) HfO2 with (100) faces, 6 layers of cations thick, bare. What changes is the strain.", "A free film of HfO2 with faces that come from the fluorite cube's {100}, 6 layers of cations thick, at -1.5% biaxial strain, bare. What changes is the phase and its face.", "A free film of a compound in the phase monoclinic (P2₁/c) with (100) faces, 6 layers of cations thick, at -1.5% biaxial strain, bare. What changes is the compound."], "method": "Plane-wave PAW DFT in VASP 6.6.1, with static nuclei and a 600 eV cutoff, on a neutral periodic film of Hf12O24 with 14 Å of vacuum and a dipole correction. It was cut from the crystal's r²SCAN+rVV10 structure (indexed on a cell of 5.087, 5.183 and 5.249 Å at 90.0°, 99.3° and 90.0°), with a face of 5.105 × 5.170 Å at 90.0°. Energies are on a 2×2 k-mesh that is shifted off Γ. Levels are on a 2×2 one with Γ, which can miss a band's edge, and so are HSE06's energies, as differences from r²SCAN+rVV10's. One-shot HSE06 is HSE06's energy and levels on r²SCAN+rVV10's orbitals, without self-consistency. There is no vibrational energy, substrate or electrode. The learned potential PET-MAD, with an electrostatic term of ours, relaxed 471 arrangements of a face on 2 cuts of the crystal, with the inside held, and then 37 whole films. It also relaxed 4 starts made from the forms that like films take at another thickness or strain, in a smaller cell or in a like compound. With steps from PET-MAD, r²SCAN+rVV10 relaxed 3 structures, and this is the lowest that keeps the phase. The others ended +0.11 and +0.22 eV from it. No larger cell was searched, and no other phase unless this film or a like one fell into it. Every atom was free, with no symmetry. The other functionals' values are single points on that structure and on its crystal's. Quantum ESPRESSO's are from its version 7.5, on PseudoDojo's norm-conserving files at 90 Ry. By our own marks, a film keeps its phase if at most a twentieth of its middle layers' bonds break, as few are new, and as vectors they lie within 0.42 Å of the crystal's on average. A bond that moves by over 1.2 Å counts as broken.", "known_errors": ["r²SCAN+rVV10's bare surface energies, as means over Wulff shapes, against 17 measured on oxides, nearly all by calorimetry on powders: 28% off on average (our mark is 25%), and 7 are too large in size; the changes between them are 79% off (mark 50%), and 37 of 49 go the right way. This missed our marks. The measurements disagree too: monoclinic ZrO2 has 3.45 J/m² by its heat of solution (Radha et al., 2009), and 1.93 by that of adsorbing water (Drazin and Castro, 2015).", "r²SCAN+rVV10's shifts of the outer atoms, against 18 from diffraction on TiO2, Al2O3, MgO and ZnO: 64% off on average (our mark is 40%), and 12 are too large in size; 16 of 18 have the right sign. This missed our marks.", "The crystals' ionisation energies in HSE06, one-shot or self-consistent, against 9 from photoemission on oxides and GaN: 7% off on average (our mark is 10%), and 3 are too large in size; the changes between them are 71% off (mark 50%), and 24 of 27 go the right way. This missed our marks.", "A search with twice the effort, from another seed, found a lower form, by over 0.02 J/m², in 0 of 40 bare films that keep their phase. The largest gain was 0.00 J/m², or 0% of their mean surface energy.", "The records give the forms so found, but a film with no such start may have missed as much.", "In PBEsol, Quantum ESPRESSO's energies for each area differ from VASP's by 1.1% on average, in 82 of our bare films.", "On average over the 348 of our bare HfO2 films that had both, one-shot HSE06 differs from self-consistent HSE06 by 0.3% in the energy for each area, +0.05 eV (+0.6%) in the ionisation energy and +0.13 eV (+2.5%) in the gap.", "Another code, our DFT code, with its own PAW files, puts the polar, antipolar and tetragonal crystals' r²SCAN+rVV10 energies over the monoclinic's within 2.1 meV per cation of VASP's, and within 3.5%."], "thickness_at_the_crystal's_density_nm": 1.52, "r²SCAN+rVV10_phase": "Of the 40 bonds that its middle has as cut, it has broken 0, and it has made 0 new. As vectors they lie 0.02 Å from the crystal's. The coordination there is 6.8. So it keeps its phase.", "energies": {"about": "The film's energy over that of its crystal under the same strain, for the area of its two faces, so it's their mean.", "surface_energy_J_per_m2": {"r²SCAN+rVV10": 2.258, "r²SCAN": 2.014, "PBEsol": 1.864, "LDA": 2.09, "one-shot HSE06": 1.875, "HSE06": 1.87, "PBEsol in Quantum ESPRESSO": 1.862, "spread_as_percent_of_the_main_value": 18}, "the_compound's_usual_phase": "monoclinic (P2₁/c)", "the_film's_energy_over_that_phase's_crystal_meV_per_cation": {"r²SCAN+rVV10": 640.4, "r²SCAN": 580.7, "PBEsol": 533.7, "LDA": 576.5, "one-shot HSE06": 538.6, "HSE06": 537.4}, "its_own_crystal's_part_of_that_meV_per_cation": {"r²SCAN+rVV10": 20.4, "r²SCAN": 27.6, "PBEsol": 21.9, "LDA": 2.6, "one-shot HSE06": 23.8, "HSE06": 23.9}}, "r²SCAN+rVV10_stress": {"about": "The film's stress beyond its crystal's, as the mean of its two faces. It's positive where a face would shrink, and x is along the cell's first axis.", "surface_stress_N_per_m": {"xx": 1.56, "yy": -0.53, "xy": 0.01}, "the_crystal's_own_GPa": {"xx": -7.64, "yy": -4.98, "xy": -0.02}}, "levels_eV": {"the_top's_vacuum_over_the_bottom's": {"r²SCAN+rVV10": 0.0, "r²SCAN": 0.0, "PBEsol": 0.0, "LDA": 0.0, "HSE06": 0.0}, "about_the_edges": "Against the vacuum beside each face. The film's own edges are its last filled and first empty levels, wherever in the film they lie. The crystal's edges are those of the bulk, placed by the mean potential at the middle layers' cations, so they leave out surface states and confinement.", "the_film's_own_edges": {"r²SCAN+rVV10": {"top": {"ionisation_energy": 7.58, "electron_affinity": 3.24}, "bottom": {"ionisation_energy": 7.57, "electron_affinity": 3.24}, "gap": 4.34}, "one-shot HSE06": {"top": {"ionisation_energy": 8.32, "electron_affinity": 2.81}, "bottom": {"ionisation_energy": 8.31, "electron_affinity": 2.8}, "gap": 5.51}, "HSE06": {"top": {"ionisation_energy": 8.3, "electron_affinity": 2.89}, "bottom": {"ionisation_energy": 8.29, "electron_affinity": 2.89}, "gap": 5.4}}, "the_crystal's_edges": {"r²SCAN+rVV10": {"top": {"ionisation_energy": 7.89, "electron_affinity": 3.22}, "bottom": {"ionisation_energy": 7.88, "electron_affinity": 3.22}, "gap": 4.66}, "one-shot HSE06": {"top": {"ionisation_energy": 8.63, "electron_affinity": 2.76}, "bottom": {"ionisation_energy": 8.63, "electron_affinity": 2.75}, "gap": 5.87}, "HSE06": {"top": {"ionisation_energy": 8.63, "electron_affinity": 2.86}, "bottom": {"ionisation_energy": 8.63, "electron_affinity": 2.85}, "gap": 5.77}}}, "r²SCAN+rVV10_structure": {"about": "Coordinations are Hoppe's effective ones, with their weighted bond lengths. An anion's charge is Bader's, with its hydrogens'. A face's anions are those down to 1.2 Å under its outer layer of cations.", "space_group_within_0.05_A": "P2_1/c", "its_cut_leaves_two_like_faces": true, "the_crystal": {"coordination": 6.8, "bond_A": 2.116, "bader_charge_e": 2.65, "anions": ["4 O on 3 cations at 2.07 Å, -1.30 e", "4 O on 4 cations at 2.17 Å, -1.35 e"]}, "layers_of_cations_from_the_top": {"coordination": [5.4, 6.8, 6.8, 6.8, 6.8, 5.4], "bond_A": [2.071, 2.112, 2.116, 2.116, 2.112, 2.071], "bader_charge_e": [2.57, 2.64, 2.65, 2.65, 2.64, 2.57]}, "spacings_between_them_A": [2.228, 2.805, 2.267, 2.805, 2.228], "their_changes_from_the_crystal's_percent": [-2.0, 0.2, -0.3, 0.2, -2.0], "each_face's_anions_and_any_foreign_ones_inside": {"top": ["2 O on 2 cations at 1.97 Å, -1.22 e", "2 O on 4 cations at 2.21 Å, -1.37 e"], "bottom": ["2 O on 2 cations at 1.97 Å, -1.22 e", "2 O on 4 cations at 2.21 Å, -1.37 e"]}, "cell_A": [[5.105, 0.0, 0.0], [0.0, 5.17, 0.0], [0.0, 0.0, 28.4]], "fractional_positions": {"O": "0.8384 0.0454 0.7527; 0.6656 0.5455 0.7527; 0.2661 0.9786 0.6895; 0.2378 0.4785 0.6895; 0.7572 0.4542 0.6664; 0.7468 0.9542 0.6664; 0.1513 0.8646 0.6032; 0.3528 0.3646 0.6032; 0.6495 0.7320 0.5753; 0.8547 0.2321 0.5753; 0.2433 0.6354 0.5094; 0.2609 0.1355 0.5094; 0.7432 0.1197 0.4905; 0.7609 0.6197 0.4905; 0.1495 0.0230 0.4247; 0.3545 0.5230 0.4247; 0.6514 0.8901 0.3968; 0.8527 0.3901 0.3968; 0.2469 0.8006 0.3336; 0.2572 0.3005 0.3336; 0.7662 0.7762 0.3105; 0.7379 0.2762 0.3105; 0.3387 0.7090 0.2473; 0.1655 0.2091 0.2473", "Hf": "0.5684 0.2310 0.7171; 0.9356 0.7311 0.7171; 0.4545 0.7105 0.6387; 0.0495 0.2106 0.6387; 0.9598 0.8850 0.5399; 0.5443 0.3850 0.5399; 0.4598 0.8701 0.4601; 0.0443 0.3701 0.4601; 0.9545 0.0443 0.3613; 0.5496 0.5443 0.3613; 0.4357 0.0237 0.2829; 0.0684 0.5236 0.2829"}}, "run_times": ["a search of the faces with the learned potential PET-MAD, 3 runs (36 atoms): 126 to 195 s each on 16 vCPUs (AMD EPYC, Intel Xeon).", "relaxations with the learned potential PET-MAD, 2 runs (36 atoms): 16 to 23 s each on 8 vCPUs (AMD EPYC).", "a film's PBEsol single point in Quantum ESPRESSO (36 atoms): 577 s on 16 vCPUs (AMD EPYC).", "a crystal's PBEsol single point in Quantum ESPRESSO, 2 runs (12 atoms): 54 to 63 s each on 8 vCPUs (Intel Xeon)."]}